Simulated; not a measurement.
{"formula": "YAl3N4", "space_group": "Cm", "property": "doping limits", "method": {"name": "r²SCAN supercells of the charged native defects, at one k-point, corrected for their size, and set against HSE06's band edges, with the energies of some that come near setting a limit from a larger supercell of 144 atoms", "program": "VASP 6.6.1, with our DFT code for the band edges and the permittivity, and pydefect 0.10.1 for the correction", "known_error": "Where two crystals' limits differed by 0.75 eV or more, the one with the lower value had reached the higher measured carrier density in 26 of 26 p-type pairs, mostly against three oxides, and 36 of 47 n-type ones, and in wide gaps the limits can be too hopeful by 0.7 eV or more."}, "notes": ["The limits are from vacancies of Y, Al and N; interstitial Y, Al and N; the antisites N on Y, N on Al, Y on N and Al on N. Of the sites of N, only three were calculated. Net charges are in brackets, with any spin. With its electrons paired, each is taken at its usual charges, or, if it has none, at growing charges of both signs, up to one that is too great for it, and beyond 4 only as far as its ions' full charges lead. Unpaired electrons are tried where one of those states has a level for them. A listed state needn't be the defect's stable one anywhere in the gap, and at a high charge may include carriers that the host traps beside it. The supercell has 72 atoms, and its images lie 9.8 Å apart. There, at one mean-value k-point, away from Γ, VASP relaxed 237 defect structures with PBEsol, and then, with r²SCAN, each defect's best at each charge that it held. A relaxation stops, often at its first step in the second functional, once it is predicted to gain under 4 meV more in the first or 8 meV in the second, and that gain is counted. One that runs out of steps may have up to 50 meV left. The size correction (after Kumagai and Oba) uses a static permittivity of 9.6 to 11.5 by axis.", "A limit is the Fermi level at which the first of these native defects costs nothing, and says nothing of whether a dopant dissolves or is shallow.", "The remaining notes are on the crystal's structure and ground state.", "The gap in r²SCAN is typically 20 to 30% too narrow, by our tests."], "caution": "Some of these results are doubtful; see the notes after them.", "structure": {"cell": {"a": 11.845, "b": 3.27, "c": 5.734, "beta": 118.32}, "sites": [["Y", "2a", 0, 0, 0], ["Al", "2a", 0.236, 0, 0.8851], ["Al", "2a", 0.4981, 0, 0.4855], ["Al", "2a", 0.7509, 0, 0.4139], ["N", "2a", 0.0531, 0, 0.6809], ["N", "2a", 0.3038, 0, 0.2897], ["N", "2a", 0.5733, 0, 0.2668], ["N", "2a", 0.7878, 0, 0.784]], "relaxed_in": "r²SCAN", "starting_structure": "an ordered model of a disordered alloy, made by putting other elements into a structure from the Materials Project or the Crystallography Open Database and relaxing it with the learned potential PET-OMat"}, "values": {"host_band_gap_eV": 3.71, "p_type_limit_above_valence_band_eV": 0.94, "n_type_limit_below_conduction_band_eV": -0.29, "growth_for_these_limits": "the best for each doping", "are_only_lower_bounds": true}, "ground_state": {"method": "r²SCAN", "program": "our DFT code", "energy_above_hull_meV_per_atom": 276, "magnetic_order": "none"}, "notes_on_the_results": {"notes": ["Aligned by the mean electrostatic potential, HSE06's valence-band top lies 0.68 eV below r²SCAN's, and its conduction-band bottom 0.03 eV above r²SCAN's, whose gap is 3.00 eV with the supercell's settings. The chemical potentials are bounded by the crystal's competing phases, calculated in our DFT code with r²SCAN at 0 K, and by N₂ at 1000 K and 1 bar, with free energies from CODATA and the NIST-JANAF tables. Any lower form of its own formula is ignored. These energies put the crystal 276 meV per atom above its competing phases of other formulas, so it is taken as level with them, which narrows the chemical potentials' range or fixes them. No growth is in equilibrium with so unstable a crystal. Its own atoms' chemical potentials are on average 0.28 eV higher than those that are used, and one element's may be many times that, which could shift a limit either way.", "With r²SCAN, VASP also relaxed the defects that come within 0.2 eV of setting a limit in a larger supercell, of 144 atoms whose images lie 12.4 Å apart, and corrected them likewise. That changed their energies by +0.85 eV for interstitial Al (3+), −0.31 eV for the N vacancy (3+), −0.13 eV for the N vacancy (2+, spin 1/2), +0.13 eV for interstitial Y (3+), −0.06 eV for the N vacancy (−) and −0.37 eV for the Al vacancy (3−). The results include those changes, while the structures and the other defects' energies are the first cell's. The first cell alone gave a p-type limit of 1.06 eV and an n-type limit of −0.39 eV. In our tests, doubling the cell once more moved such defects' pinning levels by 0.03 eV on average, either way, and by 0.16 at most.", "p-type limit: 0.94 eV, counted from the valence-band top into the gap. With the Fermi level there, the N vacancy (3+) costs nothing. This is with chemical potentials, counted from the elements at 0 K, of −2.89 eV for Y, −2.23 eV for Al and −1.03 eV for N, in equilibrium with N₂ gas at 1000 K and 1 bar, solid AlN from the Materials Project and solid YN from the Materials Project.", "In that growth, with the Fermi level at the valence-band top, the formation energies, in the order in which the donors would pin it, are −2.83 eV for the N vacancy (3+), −1.76 eV for the N vacancy (2+, spin 1/2), −2.33 eV for interstitial Al (3+), −2.13 eV for interstitial Y (3+), −2.67 eV for Y on N (6+), −1.75 eV for Al on N (4+), −2.02 eV for Y on N (5+, spin 1/2), −1.69 eV for Al on N (5+, spin 1/2), −1.22 eV for Al on N (6+), −0.69 eV for Y on N (4+), −0.17 eV for the N vacancy (+), 0.14 eV for interstitial N (3+), 0.20 eV for interstitial Y (2+, spin 1/2), 0.39 eV for Y on N (3+, spin 1/2), 0.68 eV for Al on N (3+, spin 1/2), 0.75 eV for interstitial N (2+, spin 1/2), 1.62 eV for N on Y (3+, spin 1/2), 2.04 eV for N on Y (2+), 2.22 eV for Al on N (2+), 2.58 eV for Y on N (2+), 2.94 eV for N on Al (2+), 1.94 eV for interstitial N (+), 3.66 eV for N on Y (+, spin 1/2), 4.92 eV for Al on N (+, spin 1/2), 5.04 eV for N on Al (+, spin 1/2) and 5.27 eV for Y on N (+, spin 1/2). Where a defect costs more at a greater charge, by these energies it never takes that charge with the Fermi level in the gap. For interstitial Al (2+) there is only a rough estimate from PBEsol, by which it would pin the Fermi level later. Around the N vacancy (3+), its 4 nearest Al (at first 2.00 to 2.06 Å away) move by 0.5 to 0.9 Å outwards.", "n-type limit: −0.29 eV, counted from the conduction-band bottom into the gap, and so inside the band. Only with the Fermi level there would the N vacancy (−) and the Al vacancy (3−) cost nothing. In a gap this wide, the error in that edge leaves it open whether n-type doping is hindered. This is with chemical potentials, counted from the elements at 0 K, of −1.11 eV for Y, −0.45 eV for Al and −2.81 eV for N, in equilibrium with solid AlN from the Materials Project and solid YN from the Materials Project.", "In that growth, with the Fermi level at the conduction-band bottom, the formation energies, in the order in which the acceptors would pin it, are 0.29 eV for the N vacancy (−), 0.86 eV for the Al vacancy (3−), 2.00 eV for the N vacancy (3−), 2.01 eV for interstitial N (3−), 1.37 eV for the N vacancy (2−, spin 1/2), 2.32 eV for the Y vacancy (3−), 5.71 eV for N on Al (5−, spin 1/2), 2.34 eV for Al on N (2−), 2.77 eV for the Al vacancy (2−, spin 1/2), 6.08 eV for N on Al (4−), 3.09 eV for the Y vacancy (2−, spin 1/2), 6.67 eV for Y on N (4−), 3.45 eV for interstitial N (2−, spin 1/2), 5.36 eV for Al on N (3−, spin 1/2), 8.13 eV for N on Y (4−), 6.18 eV for N on Al (3−, spin 1/2), 4.38 eV for Y on N (2−), 7.66 eV for N on Y (3−, spin 1/2), 2.69 eV for Al on N (−, spin 1/2), 3.05 eV for interstitial N (−), 7.72 eV for N on Al (2−), 8.42 eV for N on Y (2−), 4.61 eV for Y on N (−, spin 1/2), 7.74 eV for N on Y (−, spin 1/2) and 8.17 eV for N on Al (−, spin 1/2). Where a defect costs more at a greater charge, by these energies it never takes that charge with the Fermi level in the gap. For N on Al (6−), a lower form of Y on N (2−), a lower form of Y on N (4−), Y on N (5−) and Al on N (4−) there is only a rough estimate from PBEsol, by which each would pin the Fermi level later. Around the N vacancy (−), its 2 nearest Al (at first 1.85 Å away) move about 0.05 Å outwards, and its 2 nearest Y (at first 2.12 Å away) move about 0.2 Å inwards.", "HSE06 often falls short in a gap this wide. DD-RSH-CAM, a hybrid whose exact exchange follows the crystal's screening in r²SCAN, puts the band edges 4.2 eV apart, by our DFT code and without spin–orbit coupling. With its edges in place of HSE06's, the same defects would give a p-type limit of 1.38 eV and an n-type limit of −0.18 eV. In our tests on four oxides and nitrides, published n-type limits lay within about 0.2 eV of DD-RSH-CAM's, and three p-type ones between the two hybrids'.", "N on Y (4+), N on Al (4+) and N on Al (3+) are left out, since each doesn't hold that charge here, and takes electrons from the valence band or from distant atoms. N on Y (6−), N on Y (5−) and Y on N (3−) are left out, since each doesn't hold that charge here, and gives electrons to the conduction band or to distant atoms. Whether a defect holds a charge was tested only in PBEsol or r²SCAN, so a state that is left out might be held with the Fermi level between r²SCAN's band edge and HSE06's.", "A separate study of Al on Y found a state at a charge of +2 that isn't counted here. In the same growth it would put the p-type limit at 1.31 eV, so the one that is given may be too hopeful."]}, "run_times": {"this_property": ["Our DFT code, r²SCAN single point (8 atoms, 96 k-points): 4 s on 4 vCPUs (AMD EPYC).", "Our DFT code, HSE06 single point with band energies (8 atoms, 108 k-points, bands at 3 k-points): 39 s on 16 vCPUs (AMD EPYC).", "Our DFT code, r²SCAN single point with band energies (8 atoms, 225 k-points, bands at 4 k-points): 8 s on 4 vCPUs (AMD EPYC).", "Our DFT code, r²SCAN DFPT Γ-point phonons, permittivity and Born charges with their ground state (8 atoms, 96 k-points, further k-points of its own for the field's response): 10 s on 16 vCPUs (AMD EPYC).", "pydefect, finite-size charge corrections, 298 runs: 1 to 3 s each on 4 vCPUs, summing to 11 min.", "Our DFT code, r²SCAN DFPT permittivity and Born charges with their ground state (8 atoms, 96 k-points, further k-points of its own for the field's response): 7 s on 16 vCPUs (AMD EPYC).", "Our DFT code, RPA@r²SCAN dielectric matrix at one q-point with its ground state (8 atoms, 6 k-points, 877 empty bands, 150 eV screening cutoff): 14 s on 4 vCPUs (AMD EPYC).", "Our DFT code, DD-RSH-CAM single point (8 atoms, 108 k-points): 27 s on 16 vCPUs (AMD EPYC).", "Our DFT code, DD-RSH-CAM's screened stand-in single point with band energies (8 atoms, 108 k-points, bands at 3 k-points): 41 s on 16 vCPUs (AMD EPYC).", "Its runs, timed or not, include those on the perfect crystal, and any on an element, but not those behind its hull of competing phases."]}}